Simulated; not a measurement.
{"formula": "Pd9PtAl2", "space_group": "P4/mmm", "property": "Bader charges", "method": {"name": "r²SCAN, with Bader's analysis of the density", "program": "our DFT code", "known_error": "In our tests on over 100 crystals, our DFT code's and VASP's mean charges of an element differed by 0.01 e in the median, and by about 0.3 e at most, in perchlorates, where our DFT code's match a calculation with all the electrons."}, "notes": ["Sites are numbered by element in the order of the structure's list, and are given only where an element's atoms differ by 0.05 e or more.", "A Bader charge is not an oxidation state: in a salt it's usually smaller, and in an alloy it also counts how the atoms share the space.", "Our own script averages the atoms' charges, and gives any maximum of the density on a bond between two like atoms of a non-metal or metalloid to those atoms.", "Electrons between the atoms, as in an electride, count as an atom's unless the density has a maximum there.", "The values leave out spin–orbit coupling."], "values": {"mean_charges_e": {"Pd": -0.37, "Pt": -0.25, "Al": 1.8}, "charges_of_unlike_sites_e": {"Pd1": 0.03, "Pd2": -0.6, "Pd3": -0.5, "Pd4": -0.29}, "mean_basin_volumes_Å3": {"Pd": 16.1, "Pt": 17.1, "Al": 7.0}}, "structure": {"cell": {"a": 3.897, "c": 11.574}, "sites": [["Pd", "1a", 0, 0, 0], ["Pd", "2e", 0, 0.5, 0.5], ["Pd", "2g", 0, 0, 0.3358], ["Pd", "4i", 0, 0.5, 0.173], ["Pt", "1c", 0.5, 0.5, 0], ["Al", "2h", 0.5, 0.5, 0.3344]], "relaxed_in": "r²SCAN", "starting_structure": "a calculated one from the Alexandria database"}, "ground_state": {"method": "r²SCAN", "program": "our DFT code", "energy_above_hull_meV_per_atom": 43, "magnetic_order": "none"}, "run_times": {"this_property": ["Our DFT code, r²SCAN single point with Bader charges (12 atoms, 486 k-points): 42 s on 4 vCPUs (Intel Xeon)."]}}